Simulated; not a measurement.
{"formula": "ZnAlBS4", "space_group": "I-4", "property": "Pockels effect", "method": {"name": "r²SCAN perturbation theory for χ⁽²⁾, the Raman tensors, the Born charges and the vibrations at Γ, in a clamped cell at 0 K and at low optical frequency", "program": "The DFT code, with our own scripts for combining those by Veithen, Gonze and Ghosez's formula", "known_error": "In our tests on ten bulk crystals with gaps over 1.5 eV in r²SCAN, a main entry was typically 16% from the measured one and 0.6 to 1.3 times it, but three or four times off against films of AlN and GaN, and other entries were rougher."}, "notes": ["r is in Voigt's notation, with x, y and z along a, b and c. Symmetry gives the entries that aren't listed, and all change sign in the inverted crystal.", "Each largest value is over all polarisations of the light and directions of the field. The field's sense, which isn't given, is the one that makes r positive, and its parts' signs follow that.", "A field E changes the refractive index n by −n³rE/2.", "The remaining notes are on the crystal's structure and ground state.", "The gap in r²SCAN is typically 20 to 30% too narrow, by our tests."], "values": {"largest_r_pm_per_V": 1.67, "largest_n3r_pm_per_V": 19.5, "largest_n3r_over_the_permittivity_along_the_field_pm_per_V": 2.48, "of_the_largest_r": {"light_polarised": "at θ = 47° from z and φ = −45° from x", "field": "at θ = 74° from z and φ = −52° from x", "electrons_part_pm_per_V": 1.31, "ions_part_pm_per_V": 0.36, "clamped_permittivity_along_the_field": 7.88, "vibrations_that_give_most": [{"frequency_cm-1": 126, "part_pm_per_V": 0.6, "kinetic_energy": "60% on S and 35% on Zn"}, {"frequency_cm-1": 446, "part_pm_per_V": -0.15, "kinetic_energy": "53% on S and 47% on Al"}, {"frequency_cm-1": 649, "part_pm_per_V": -0.14, "kinetic_energy": "86% on B and 13% on S"}]}, "r_pm_per_V": {"r41": 1.6, "r63": 0.83, "r51": 0.19, "r13": -0.01}, "electrons_parts_pm_per_V": {"r41": 1.18, "r63": 1.19, "r51": 0.07, "r13": 0.07}, "ions_parts_pm_per_V": {"r41": 0.41, "r63": -0.36, "r51": 0.11, "r13": -0.08}, "refractive_indices_for_light_polarised": {"across c": 2.267, "along c": 2.274}}, "structure": {"cell": {"a": 5.352, "c": 9.155}, "sites": [["Zn", "2a", 0, 0, 0], ["Al", "2b", 0, 0, 0.5], ["B", "2c", 0, 0.5, 0.25], ["S", "8g", 0.213, 0.2765, 0.36]], "relaxed_in": "r²SCAN", "starting_structure": "a calculated one, made by putting other elements into a structure from the Materials Project or the Crystallography Open Database and relaxing it with the learned potential PET-OMat"}, "ground_state": {"method": "r²SCAN", "program": "dft", "energy_above_hull_meV_per_atom": 28, "magnetic_order": "none"}, "notes_on_the_results": {"notes": ["The electrons' response keeps r²SCAN's own gap, which is about 3.5 eV on its k-mesh, though a mesh can miss the band edges. The cell is clamped, as above its acoustic resonances, so the part that a piezoelectric strain adds is left out.", "The product n³r is largest for about the same light and field as r.", "The ratio of n³r to the clamped permittivity along the field is largest for about the same light and field as r."]}, "run_times": {"this_property": ["r²SCAN DFPT Raman tensors and χ⁽²⁾ with their ground state (7 atoms, 3×3×3 k-mesh, 6×6×6 k-mesh for the density and further k-points of its own for the field's response): 35 s on 16 vCPUs (Intel Xeon).", "r²SCAN DFPT Γ-point phonons, permittivity and Born charges with their ground state (7 atoms, 75 k-points, further k-points of its own for the field's response): 27 s on 4 vCPUs (Intel Xeon 6975P-C).", "Together these used 11 vCPU-minutes."]}}